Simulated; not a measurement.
{"series": "Ions by the loss of X from GeF2X2, in the gas", "what_changes": "the ligand X", "about": "These values are gathered from the members' own records, and the series may have further members that aren't given here. A pair of members is compared in the methods that have both. The methods disagree on it if two put it in opposite orders, each by more than any stated margin, and it's otherwise too close to tell if one is within that margin. Signs are counted likewise. A percentage is null where the mean size is within the margin. Agreement between methods doesn't show that they're right.", "quantities": [{"quantity": "the threshold at 0 K of dissociative attachment, with the electron on what is lost, in eV", "methods_and_checks": ["A threshold is the least energy that an electron has to bring for the parts at rest, with no barrier or resonance calculated, and a negative one means that the step gives out energy. Single points in PySCF, in a triple-zeta basis with diffuse functions (quadruple zeta for CCSD(T)), on ωB97X-D3(BJ) structures, with a shared spin–orbit shift and, unless the value is vertical, zero-point energy. A member may never have been made. Each ion has the lowest form that any start reached. Other isomers weren't searched for, and may lie lower. Thresholds of attachment aren't checked against measurements."], "members": [{"member": "e⁻ + GeH2F2 → GeHF2 + H⁻ (X = H)", "ωB97M-V": 2.73, "PBE0-D3(BJ)": 2.81, "r²SCAN-D4": 2.71, "B2GP-PLYP-D3(BJ)": 2.98, "CCSD(T)": 2.9}, {"member": "e⁻ + GeMe2F2 → GeMeF2 + CH3⁻ (X = Me)", "ωB97M-V": 3.43, "PBE0-D3(BJ)": 3.48, "r²SCAN-D4": 3.35, "B2GP-PLYP-D3(BJ)": 3.53, "CCSD(T)": 3.53}, {"member": "e⁻ + GeF2Cl2 → GeF2Cl + Cl⁻ (X = Cl)", "ωB97M-V": 0.32, "PBE0-D3(BJ)": 0.34, "r²SCAN-D4": 0.28, "B2GP-PLYP-D3(BJ)": 0.4, "CCSD(T)": 0.48}, {"member": "e⁻ + GeF2Br2 → GeF2Br + Br⁻ (X = Br)", "ωB97M-V": -0.06, "PBE0-D3(BJ)": -0.03, "r²SCAN-D4": -0.09, "B2GP-PLYP-D3(BJ)": 0.04, "CCSD(T)": 0.06}, {"member": "e⁻ + GeF2I2 → GeF2I + I⁻ (X = I)", "ωB97M-V": -0.51, "PBE0-D3(BJ)": -0.44, "r²SCAN-D4": -0.53, "B2GP-PLYP-D3(BJ)": -0.35, "CCSD(T)": -0.39}, {"member": "e⁻ + GeF2(NH2)2 → GeF2(NH2) + NH2⁻ (X = NH2, amido)", "ωB97M-V": 3.12, "PBE0-D3(BJ)": 3.13, "r²SCAN-D4": 2.98, "B2GP-PLYP-D3(BJ)": 3.17, "CCSD(T)": 3.21}, {"member": "e⁻ + GeF2(OH)2 → GeF2(OH) + OH⁻ (X = OH, hydroxo)", "ωB97M-V": 2.67, "PBE0-D3(BJ)": 2.69, "r²SCAN-D4": 2.62, "B2GP-PLYP-D3(BJ)": 2.71, "CCSD(T)": 2.81}], "agreement": {"margin": 0.05, "all methods": {"on_each_member's_sign": {"agree": 6, "disagree": 1}, "on_each_pair's_order": {"agree": 21, "disagree": 0}}, "PBE0-D3(BJ) against ωB97M-V": {"on_each_member's_sign": {"agree": 6, "disagree": 0, "too_close_to_tell": 1}, "on_each_pair's_order": {"agree": 21, "disagree": 0}, "mean_difference": 0.04, "mean_absolute_difference_as_percent_of_the_mean_size": 2.2, "mean_absolute_difference_in_changes_between_members_as_percent_of_their_mean_size": 1.7}, "r²SCAN-D4 against ωB97M-V": {"on_each_member's_sign": {"agree": 7, "disagree": 0}, "on_each_pair's_order": {"agree": 21, "disagree": 0}, "mean_difference": -0.0543, "mean_absolute_difference_as_percent_of_the_mean_size": 3.0, "mean_absolute_difference_in_changes_between_members_as_percent_of_their_mean_size": 2.4}, "B2GP-PLYP-D3(BJ) against ωB97M-V": {"on_each_member's_sign": {"agree": 6, "disagree": 0, "too_close_to_tell": 1}, "on_each_pair's_order": {"agree": 21, "disagree": 0}, "mean_difference": 0.111, "mean_absolute_difference_as_percent_of_the_mean_size": 6.1, "mean_absolute_difference_in_changes_between_members_as_percent_of_their_mean_size": 4.2}, "CCSD(T) against ωB97M-V": {"on_each_member's_sign": {"agree": 6, "disagree": 1}, "on_each_pair's_order": {"agree": 21, "disagree": 0}, "mean_difference": 0.129, "mean_absolute_difference_as_percent_of_the_mean_size": 7.0, "mean_absolute_difference_in_changes_between_members_as_percent_of_their_mean_size": 1.8}}}, {"quantity": "the threshold at 0 K of dissociative ionisation, in eV", "methods_and_checks": ["A threshold is the least energy that an electron has to bring for the parts at rest, with no barrier or resonance calculated, and a negative one means that the step gives out energy. Single points in PySCF, in a triple-zeta basis with diffuse functions (quadruple zeta for CCSD(T)), on ωB97X-D3(BJ) structures, with a shared spin–orbit shift and, unless the value is vertical, zero-point energy. A member may never have been made. Each ion has the lowest form that any start reached. Other isomers weren't searched for, and may lie lower. The check that follows covers only the members that are marked as within it. On 16 measured thresholds of dissociative ionisation (of halomethanes, three hydrides and three carbonyls), ωB97M-V is off by a mean of 0.25 eV (2.1%), which passes the limit of 3% that was set beforehand, as do its trends."], "members": [{"member": "e⁻ + GeH2F2 → GeHF2⁺ + H + 2 e⁻ (X = H)", "ωB97M-V": 12.45, "PBE0-D3(BJ)": 12.42, "r²SCAN-D4": 12.48, "B2GP-PLYP-D3(BJ)": 12.44, "CCSD(T)": 12.54}, {"member": "e⁻ + GeMe2F2 → GeMeF2⁺ + CH3 + 2 e⁻ (X = Me)", "ωB97M-V": 11.74, "PBE0-D3(BJ)": 11.69, "r²SCAN-D4": 11.57, "B2GP-PLYP-D3(BJ)": 11.71, "CCSD(T)": 11.81}, {"member": "e⁻ + GeF2Cl2 → GeF2Cl⁺ + Cl + 2 e⁻ (X = Cl)", "ωB97M-V": 13.31, "PBE0-D3(BJ)": 13.31, "r²SCAN-D4": 13.37, "B2GP-PLYP-D3(BJ)": 13.29, "CCSD(T)": 13.34}, {"member": "e⁻ + GeF2Br2 → GeF2Br⁺ + Br + 2 e⁻ (X = Br)", "ωB97M-V": 12.36, "PBE0-D3(BJ)": 12.46, "r²SCAN-D4": 12.52, "B2GP-PLYP-D3(BJ)": 12.42, "CCSD(T)": 12.43}, {"member": "e⁻ + GeF2(NH2)2 → GeF2(NH2)⁺ + NH2 + 2 e⁻ (X = NH2, amido)", "ωB97M-V": 12.28, "PBE0-D3(BJ)": 12.2, "r²SCAN-D4": 12.13, "B2GP-PLYP-D3(BJ)": 12.27, "CCSD(T)": 12.34}, {"member": "e⁻ + GeF2(OH)2 → GeF2(OH)⁺ + OH + 2 e⁻ (X = OH, hydroxo)", "ωB97M-V": 13.61, "PBE0-D3(BJ)": 13.52, "r²SCAN-D4": 13.55, "B2GP-PLYP-D3(BJ)": 13.63, "CCSD(T)": 13.73}], "agreement": {"margin": 0.05, "all methods": {"on_each_member's_sign": {"agree": 6, "disagree": 0}, "on_each_pair's_order": {"agree": 14, "disagree": 0, "too_close_to_tell": 1}}, "PBE0-D3(BJ) against ωB97M-V": {"on_each_member's_sign": {"agree": 6, "disagree": 0}, "on_each_pair's_order": {"agree": 14, "disagree": 0, "too_close_to_tell": 1}, "mean_difference": -0.025, "mean_absolute_difference_as_percent_of_the_mean_size": 0.5, "mean_absolute_difference_in_changes_between_members_as_percent_of_their_mean_size": 9.7}, "r²SCAN-D4 against ωB97M-V": {"on_each_member's_sign": {"agree": 6, "disagree": 0}, "on_each_pair's_order": {"agree": 14, "disagree": 0, "too_close_to_tell": 1}, "mean_difference": -0.0217, "mean_absolute_difference_as_percent_of_the_mean_size": 0.8, "mean_absolute_difference_in_changes_between_members_as_percent_of_their_mean_size": 18.9}, "B2GP-PLYP-D3(BJ) against ωB97M-V": {"on_each_member's_sign": {"agree": 6, "disagree": 0}, "on_each_pair's_order": {"agree": 14, "disagree": 0, "too_close_to_tell": 1}, "mean_difference": 0.00167, "mean_absolute_difference_as_percent_of_the_mean_size": 0.2, "mean_absolute_difference_in_changes_between_members_as_percent_of_their_mean_size": 4.5}, "CCSD(T) against ωB97M-V": {"on_each_member's_sign": {"agree": 6, "disagree": 0}, "on_each_pair's_order": {"agree": 15, "disagree": 0}, "mean_difference": 0.0733, "mean_absolute_difference_as_percent_of_the_mean_size": 0.6, "mean_absolute_difference_in_changes_between_members_as_percent_of_their_mean_size": 4.3}}}, {"quantity": "the threshold at 0 K of dissociative attachment, with the electron on what remains, in eV", "methods_and_checks": ["A threshold is the least energy that an electron has to bring for the parts at rest, with no barrier or resonance calculated, and a negative one means that the step gives out energy. Single points in PySCF, in a triple-zeta basis with diffuse functions (quadruple zeta for CCSD(T)), on ωB97X-D3(BJ) structures, with a shared spin–orbit shift and, unless the value is vertical, zero-point energy. A member may never have been made. Each ion has the lowest form that any start reached. Other isomers weren't searched for, and may lie lower. Thresholds of attachment aren't checked against measurements."], "members": [{"member": "e⁻ + GeH2F2 → GeHF2⁻ + H (X = H)", "ωB97M-V": 0.83, "PBE0-D3(BJ)": 0.85, "r²SCAN-D4": 0.88, "B2GP-PLYP-D3(BJ)": 0.92, "CCSD(T)": 0.99}, {"member": "e⁻ + GeMe2F2 → GeMeF2⁻ + CH3 (X = Me)", "ωB97M-V": 0.96, "PBE0-D3(BJ)": 1.03, "r²SCAN-D4": 0.87, "B2GP-PLYP-D3(BJ)": 1.03, "CCSD(T)": 1.07}, {"member": "e⁻ + GeF2Cl2 → GeF2Cl⁻ + Cl (X = Cl)", "ωB97M-V": 0.05, "PBE0-D3(BJ)": 0.16, "r²SCAN-D4": 0.19, "B2GP-PLYP-D3(BJ)": 0.13, "CCSD(T)": 0.19}, {"member": "e⁻ + GeF2Br2 → GeF2Br⁻ + Br (X = Br)", "ωB97M-V": -0.68, "PBE0-D3(BJ)": -0.47, "r²SCAN-D4": -0.44, "B2GP-PLYP-D3(BJ)": -0.5, "CCSD(T)": -0.5}, {"member": "e⁻ + GeF2(NH2)2 → GeF2(NH2)⁻ + NH2 (X = NH2, amido)", "ωB97M-V": 0.94, "PBE0-D3(BJ)": 0.99, "r²SCAN-D4": 0.88, "B2GP-PLYP-D3(BJ)": 1.04, "CCSD(T)": 1.1}, {"member": "e⁻ + GeF2(OH)2 → GeF2(OH)⁻ + OH (X = OH, hydroxo)", "ωB97M-V": 1.0, "PBE0-D3(BJ)": 1.05, "r²SCAN-D4": 1.06, "B2GP-PLYP-D3(BJ)": 1.15, "CCSD(T)": 1.25}], "agreement": {"margin": 0.05, "all methods": {"on_each_member's_sign": {"agree": 5, "disagree": 0, "too_close_to_tell": 1}, "on_each_pair's_order": {"agree": 11, "disagree": 0, "too_close_to_tell": 4}}, "PBE0-D3(BJ) against ωB97M-V": {"on_each_member's_sign": {"agree": 5, "disagree": 0, "too_close_to_tell": 1}, "on_each_pair's_order": {"agree": 13, "disagree": 0, "too_close_to_tell": 2}, "mean_difference": 0.085, "mean_absolute_difference_as_percent_of_the_mean_size": 11.4, "mean_absolute_difference_in_changes_between_members_as_percent_of_their_mean_size": 10.2}, "r²SCAN-D4 against ωB97M-V": {"on_each_member's_sign": {"agree": 5, "disagree": 0, "too_close_to_tell": 1}, "on_each_pair's_order": {"agree": 11, "disagree": 0, "too_close_to_tell": 4}, "mean_difference": 0.0567, "mean_absolute_difference_as_percent_of_the_mean_size": 14.3, "mean_absolute_difference_in_changes_between_members_as_percent_of_their_mean_size": 20.1}, "B2GP-PLYP-D3(BJ) against ωB97M-V": {"on_each_member's_sign": {"agree": 5, "disagree": 0, "too_close_to_tell": 1}, "on_each_pair's_order": {"agree": 13, "disagree": 0, "too_close_to_tell": 2}, "mean_difference": 0.112, "mean_absolute_difference_as_percent_of_the_mean_size": 15.0, "mean_absolute_difference_in_changes_between_members_as_percent_of_their_mean_size": 6.9}, "CCSD(T) against ωB97M-V": {"on_each_member's_sign": {"agree": 5, "disagree": 0, "too_close_to_tell": 1}, "on_each_pair's_order": {"agree": 13, "disagree": 0, "too_close_to_tell": 2}, "mean_difference": 0.167, "mean_absolute_difference_as_percent_of_the_mean_size": 22.4, "mean_absolute_difference_in_changes_between_members_as_percent_of_their_mean_size": 7.3}}}]}